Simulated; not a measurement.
{"formula": "CaEuP2O7", "space_group": "P-1", "property": "refractive index and optical absorption", "method": {"name": "r²SCAN by independent particles, moved to HSE06's gap, without excitons, local fields, phonons or spin–orbit coupling", "program": "dft", "known_error": "We have no test on magnets, and in our tests on 54 other crystals with direct gaps over 1.2 eV, it missed the refractive index measured below the gap by 3% on average."}, "notes": ["The onsets share the error of HSE06's gap. In our tests on three rock-salt chalcogenides of divalent europium, HSE06's gap was 1 to 1.5 eV narrower than the measured one, and we have no test on its other compounds.", "The remaining notes are on the crystal's structure and ground state.", "r²SCAN can make the volume of a compound of divalent Eu 5% too small.", "r²SCAN puts europium's filled 4f states too high, so the real gap may be much wider than r²SCAN's.", "r²SCAN can choose the wrong magnetic order, or give one to a crystal that really has none."], "caution": "Some of these results are doubtful; see the notes after them.", "values": {"refractive_index_at_long_wavelengths": 1.66, "electronic_permittivity": 2.74, "refractive_index_at_589_nm": 1.67, "refractive_index_at_589_nm_by_polarisation": {"at 43° from a": 1.66, "at 39° from b": 1.67, "at 24° from c": 1.69}, "birefringence_at_long_wavelengths": 0.019, "birefringence_at_589_nm": 0.023, "abbe_number": 42, "onset_of_direct_absorption_at_1_per_μm_eV": 3.73, "onset_above_band_gap_eV": 0.48, "onset_of_direct_absorption_at_10_per_μm_eV": 9.77, "direct_absorption_at_589_nm_per_μm": 0, "efficiency_of_an_ideal_solar_cell_0.5_μm_thick_by_direct_absorption_percent": 0.8}, "structure": {"cell": {"a": 6.833, "b": 6.828, "c": 6.872, "alpha": 65.29, "beta": 84.23, "gamma": 88.32}, "sites": [["Ca", "2i", 0.1524, 0.2664, 0.1012], ["Eu", "2i", 0.3695, 0.697, 0.2666], ["P", "2i", 0.1396, 0.1831, 0.6314], ["P", "2i", 0.3563, 0.7739, 0.7652], ["O", "2i", 0.0636, 0.9081, 0.261], ["O", "2i", 0.1366, 0.3528, 0.4027], ["O", "2i", 0.1928, 0.6495, 0.9433], ["O", "2i", 0.2575, 0.9851, 0.5993], ["O", "2i", 0.2543, 0.2439, 0.7757], ["O", "2i", 0.4336, 0.6539, 0.6338], ["O", "2i", 0.4842, 0.1584, 0.133]], "relaxed_in": "r²SCAN", "starting_structure": "a guess, made by putting other elements into another crystal's structure, and relaxing or resizing it with learned potentials"}, "ground_state": {"method": "r²SCAN", "program": "dft", "energy_above_hull_meV_per_atom": 9, "magnetic_order": "ferromagnetic", "kind_of_order_is_decided_in_this_method": false}, "notes_on_the_results": {"notes": ["Every transition is moved up by 2.18 eV, which makes the least direct gap 3.25 eV, as in HSE06. That is also its band gap, to within 0.02 eV.", "The transition across r²SCAN's least direct gap, at Γ, is weak: its Kane energy 2|p|²/m is 0.02 eV, as a mean over polarisations. That is summed over the 12 transitions within about 0.03 eV of the lowest. No transition at that point up to 3.0 eV higher has a mean Kane energy of 1 eV.", "Direct absorption that is under 1 per μm, but can still matter in a thick piece, begins at the least direct gap of 3.25 eV.", "Some polarisation reaches 1 per μm at 3.64 eV, and at 3.86 eV all of them do, a spread of 0.21 eV. The first polarisation lies at 58° from c and the last at 27° from a, 85° apart.", "Up to 10 eV, the mean ε₂, smoothed by 0.1 eV, has peaks of 0.52 at 4.1 eV and 0.56 at 5.0 eV.", "The shift exceeds the gap that it corrects, so the strength of the absorption near the edge is uncertain. Where that absorption is strong, the index is uncertain too, even at long wavelengths. In a magnet one shift for all transitions is crude, and those within an ion's own shell, which colour many such crystals, are missing. r²SCAN misplaces the f levels of Eu, so the transitions from or to them are unreliable.", "The remaining notes are on the crystal's structure and ground state.", "Going by its formulas, the lowest mixture of competing phases holds more trivalent Eu than the crystal does. r²SCAN binds that ion too weakly, and so puts the crystal too low against that mixture.", "The magnetic order is undecided, since the lowest states are too close to rank with confidence.", "The gap depends on the order: in r²SCAN and on the same k-points, another state, with opposed spins and no net moment, has a gap that is 0.08 eV wider."]}, "run_times": {"this_property": ["HSE06 single point with band energies (22 atoms, 3×3×3 k-mesh, bands at 7 k-points, spin-polarised): 72 s on 16 vCPUs (Intel Xeon).", "r²SCAN single point with independent-particle optics (22 atoms, 192 k-points, 48-point k-mesh for the optics, 184 bands, k·p interpolation between the k-points, spin-polarised): 1.9 min on 16 vCPUs (Intel Xeon).", "r²SCAN single point with independent-particle optics (22 atoms, 192 k-points, 1 k-point for the optics, 63 empty bands, spin-polarised): 3.2 min on 16 vCPUs (Intel Xeon).", "Together these used 1.7 vCPU-hours."]}}